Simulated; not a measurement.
{"formula": "NiIr2", "space_group": "Immm", "property": "electric field gradients and quadrupole couplings", "method": {"name": "r²SCAN", "program": "our DFT code", "known_error": "These runs use's own PAW data, which differ from the ground state's."}, "notes": ["The gradients are for atoms at rest. Vzz is the tensor's principal value of largest size. A coupling is the size of eQVzz/h, for the isotope's tabulated quadrupole moment Q (Stone, IAEA, INDC(NDS)-0833, 2021).", "Spin–orbit coupling is left out, which can move the gradients at and beside Ir. In our tests it moved some heavy elements' by next to nothing, and Bi's in Bi₂Se₃ by over half."], "caution": "Some of these results are doubtful; see the notes after them.", "values": {"sites": {"Ni": {"Vzz_1e21_V_per_m2": -2.75, "asymmetry": 0.57, "isotope": "61Ni", "quadrupole_coupling_size_MHz": 10.8, "highest_NQR_line_MHz": 5.67}, "Ir": {"Vzz_1e21_V_per_m2": -5.99, "asymmetry": 0.03, "Vzz_axis": "along a (towards a neighbouring Ir)", "isotope": "191Ir", "quadrupole_coupling_size_MHz": 118, "highest_NQR_line_MHz": 59.1}}}, "structure": {"cell": {"a": 2.703, "b": 3.687, "c": 7.849}, "sites": [["Ni", "2a", 0, 0, 0], ["Ir", "4i", 0, 0, 0.3348]], "relaxed_in": "r²SCAN", "starting_structure": "a calculated one, made by putting other elements into a structure from the Materials Project or the Crystallography Open Database and relaxing it with the learned potential PET-OMat"}, "ground_state": {"method": "r²SCAN", "program": "our DFT code", "energy_above_hull_meV_per_atom": 7, "magnetic_order": "none"}, "notes_on_the_results": {"notes": ["By Löwdin's projections in our DFT code, Ir's d orbitals hold 7.88 electrons, and dxy + dx²−y² − (dxz + dyz)/2 − dz² is −0.03, with z along the axis of Vzz. These counts move charge from anions to cations, so they compare only between sites with like neighbours, and to about 0.03 electron. A positive imbalance makes Vzz more positive, but uneven p orbitals, which aren't counted, often outweigh it.", "The gradient at Ir is less sure than the known error says.", "The gradient at Ni is less sure than the known error says. In our repeats of gradients over 0.3 × 10²¹ V/m² that passed our other checks, our DFT code's and VASP's sizes differed by over a quarter at 17 of 48 sites of Ni, against 4% of the sites of most other elements.", "At Ni, a coarser mesh of k-points may change the gradient by up to a quarter, or by 0.04 × 10²¹ V/m² where it is small."]}, "run_times": {"this_property": ["Our DFT code, r²SCAN single point with electric field gradients (3 atoms, 29,160 k-points): 2.0 min on 4 vCPUs (Intel Xeon).", "Our DFT code, r²SCAN single point with electric field gradients on a coarser k-mesh as a check (3 atoms, 10,240 k-points): 44 s on 4 vCPUs (Intel Xeon).", "Our DFT code, r²SCAN single point (3 atoms, 6,000 k-points): 20 s on 4 vCPUs (AMD EPYC).", "Together these used 12 vCPU-minutes."]}}